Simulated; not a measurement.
{"formula": "Ti2CS", "space_group": "P6_3/mmc", "property": "orbital make-up of the electronic states", "method": {"name": "r²SCAN, with Löwdin's projections of the states", "program": "our DFT code", "known_error": "In our tests on 61 crystals, our DFT code and VASP agreed within 0.05 eV on a centre and 1 point on a share nine times in ten, but another choice of orbitals often changes a share by 10 to 60% of itself, and typically moves a centre by 0.1 eV, or by 0.3 for an early metal's d and 0.7 for a metal's p."}, "notes": ["Our DFT code projects the states on free atoms' orbitals, made orthogonal by Löwdin's method, and our own script averages over energy, so counts and shares are approximate.", "A shell's centre is the mean energy of the middle 80% of its filled states, over all its element's atoms, and its marks are the means around their 10% and 90% points. Its count includes its share of the bonds, so a formally empty shell has one too.", "Energies are from the Fermi level, and states are counted down to −17 eV. A shell may have gaps between its marks, so its centre is a mean and needn't be a level. Weight in a distant band can pull a mark far out, and the centre too.", "Densities of states are of both spins, and are converged to about 5%, except beside narrow peaks and in dips. Those at the Fermi level are averaged over about 0.1 eV, so beside a steep edge they take in its tail.", "The rest of the states lies in shells that aren't named, such as most elements' outer s, or in no orbital, as between the atoms. Most metals' empty p shells aren't projected on, so their neighbours' counts and shares take in part of that weight."], "structure": {"cell": {"a": 3.203, "c": 11.222}, "sites": [["Ti", "4f", "1/3", "2/3", 0.599], ["C", "2a", 0, 0, 0], ["S", "2c", "1/3", "2/3", 0.25]], "relaxed_in": "r²SCAN", "starting_structure": "a measured one from the Crystallography Open Database"}, "values": {"filled_shells": {"Ti 3d": {"electrons_per_atom": 2.8, "centre_eV": -3.22, "lower_mark_eV": -8.2, "upper_mark_eV": -0.6}, "C 2p": {"electrons_per_atom": 3.4, "centre_eV": -3.68, "lower_mark_eV": -5.3, "upper_mark_eV": -2.8}, "S 3p": {"electrons_per_atom": 4.7, "centre_eV": -5.16, "lower_mark_eV": -7.0, "upper_mark_eV": -2.9}}, "states_at_the_fermi_level_per_eV_per_atom": 0.24, "mean_states_per_eV_per_atom_in_ranges_from_the_fermi_level": {"−1.5 to 0 eV": 0.31, "−0.3 to 0 eV": 0.2, "0 to 0.3 eV": 0.35, "0 to 1.5 eV": 0.55}, "shares_at_the_fermi_level_percent": {"Ti 3d": 92, "S 3p": 3, "C 2p": 2, "the rest": 3}, "states_at_the_fermi_level_per_eV_per_atom_of_its_element": {"Ti 3d": 0.44, "C 2p": 0.023, "S 3p": 0.028}}, "ground_state": {"method": "r²SCAN", "program": "our DFT code", "energy_above_hull_meV_per_atom": 0, "magnetic_order": "none"}, "notes_on_the_results": {"notes": ["Within 1.5 eV of the Fermi level the density of states, per eV and atom and averaged over about 0.1 eV, is highest (1.04) at the upper end of that range. Within 1.5 eV of the Fermi level it is lowest (0.19) at −0.10 eV."]}, "run_times": {"this_property": ["Our DFT code, r²SCAN single point with density of states (8 atoms, 676 k-points, 3,456-point k-mesh for the density of states): 13 s on 4 vCPUs (AMD EPYC)."]}}